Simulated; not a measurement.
{"formula": "NdNi2B2C", "space_group": "I4/mmm", "property": "electric field gradients and quadrupole couplings", "method": {"name": "r²SCAN", "program": "our DFT code", "known_error": "In our tests on 74 crystals, 83 quadrupole couplings of various elements lay typically 10% from the measured ones, and within 25% four times in five, though small ones can be far off."}, "notes": ["The gradients are for atoms at rest. Vzz is the tensor's principal value of largest size. A coupling is the size of eQVzz/h, for the isotope's tabulated quadrupole moment Q (Stone, IAEA, INDC(NDS)-0833, 2021).", "The gradient at Ni is less sure than the known error says. In our repeats of gradients over 0.3 × 10²¹ V/m² that passed our other checks, our DFT code's and VASP's sizes differed by over a quarter at 17 of 48 sites of Ni and 12 of 44 of Ir, against 4% of all others.", "In our tests on five metals of lanthanides with 4f in the core, each relaxed in both codes, our DFT code's and VASP's gradients at atoms other than the lanthanide and Pt differed by up to a quarter, and small ones and their asymmetries by more.", "Any hyperfine field from the 4f moments of Nd is left out.", "The remaining notes are on the crystal's structure and ground state.", "Nd is calculated as trivalent, with its 4f electrons held in the core, so their moment and levels are left out. Its PAW file is pslibrary's, regenerated with an added f projector that was set by agreement with VASP."], "caution": "Some of these results are doubtful; see the notes after them.", "structure": {"cell": {"a": 3.678, "c": 9.995}, "sites": [["Nd", "2a", 0, 0, 0], ["Ni", "4d", 0, 0.5, 0.25], ["B", "4e", 0, 0, 0.3504], ["C", "2b", 0, 0, 0.5]], "relaxed_in": "r²SCAN", "starting_structure": "a calculated one from the Materials Project"}, "values": {"sites": {"Nd": {"Vzz_1e21_V_per_m2": null}, "Ni": {"Vzz_1e21_V_per_m2": 3.3, "asymmetry": 0.0, "isotope": "61Ni", "quadrupole_coupling_size_MHz": 12.9, "highest_NQR_line_MHz": 6.47}, "B": {"Vzz_1e21_V_per_m2": -1.2, "asymmetry": 0.0, "Vzz_axis": "along c (towards a neighbouring C)", "isotope": "11B", "quadrupole_coupling_size_MHz": 1.18, "highest_NQR_line_MHz": 0.588}, "C": {"Vzz_1e21_V_per_m2": -2.0, "asymmetry": 0.0}}}, "ground_state": {"method": "r²SCAN", "program": "our DFT code", "energy_above_hull_meV_per_atom": 0, "magnetic_order_without_4f_moments": "none"}, "notes_on_the_results": {"notes": ["In 10²¹ V/m², Vzz comes out as +12.6 (asymmetry 0.00) at Nd. That isn't given as a value, since the 4f electrons are frozen as a round shell, which leaves out their own gradient.", "By Löwdin's projections, B's p orbital along the axis of Vzz holds 0.96 electrons, and the two across it 0.87 each on average. These counts move charge from anions to cations, so they compare only between sites with like neighbours, and to about 0.03 electron. In our tests an imbalance of under 0.2 electron followed the gradient poorly.", "At Ni and C, a coarser mesh of k-points may change the gradient by up to a quarter, or by 0.04 × 10²¹ V/m² where it is small."]}, "run_times": {"this_property": ["Our DFT code, r²SCAN single point with electric field gradients (6 atoms, 6,561 k-points): 8 s on 16 vCPUs (AMD EPYC).", "Our DFT code, r²SCAN single point with electric field gradients (6 atoms, 3,087 k-points): 21 s on 4 vCPUs (Intel Xeon).", "Our DFT code, r²SCAN single point (6 atoms, 1,600 k-points): 12 s on 4 vCPUs (AMD EPYC).", "Together these used 4.3 vCPU-minutes."]}}